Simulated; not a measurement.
{"material": "amorphous SiO₂/largely crystalline HfO₂ with an oxide layer of 50% Ba and 50% Y", "family": "dipole layers between amorphous silica and largely crystalline hafnia", "design": {"dopant": "Y", "codopant": "Ba", "share": 50}, "added_cations_1e14_per_cm2": {"Ba": 3.63, "Y": 3.63}, "method": "Learned potentials made this structure. NEP89 quenched the two films, and PET-MAD relaxed them, and then, with every mass set to 25 u, melted the middle of the stack at 5000 K, held it at 3200 K for 4.5 ps, cooled it to 1400 K in 9 ps and then to 100 K, and relaxed it. r²SCAN at 500 eV (PAW, Γ point, dipole correction) then relaxed it for up to 12 steps, towards 0.12 eV/Å. Atoms tagged 0 stayed where the potentials put them, and those tagged 2 moved as one body. The undoped stacks' and crystalline oxides' values were calculated beforehand in the DFT code, with the same PAW files. A threshold shift is the vacuum step of a blank, which is the same stack with a layer of HfO₂, less this stack's.", "check_against_measurements": "This method missed its check: for six elements, differences between mean shifts were 0.32 V off, where 0.25 was allowed and predicting no change gives 0.44. That supports a large change's direction, and not its size. The other quantities are unchecked. No measured shift was compared for Ba. Measured with Y alone, in other stacks: −0.14 V for 0.1 nm of its oxide, and −0.22 V for 0.7 nm (Zheng et al., IEEE Transactions on Electron Devices, 2022).", "limits": "There is no silicon channel, gate metal or fixed charge, and the layer was put at the interface by hand. The potentials have no explicit long-range electrostatics. PET-MAD's energies favour large dipoles more than r²SCAN's do, so it probably exaggerates differences between layers. The slab's free faces can set its gap. The melt's height is fixed by an assumed volume for each oxide, which the added thickness mostly repeats.", "note": "This is one small glass. Its step scatters from glass to glass by 0.6 to 1.2 V, depending on the layer, so only the mean of many is a prediction. A state's shares are as the DFT code divides it among the atoms, and another division would give other shares.", "zero_of_the_shifts": "The blank only adds HfO₂ to HfO₂, which should shift nothing, yet its vacuum step lies 0.26 ± 0.05 V from that of the stack with no layer, for an unknown cause. So the zero of these shifts is unsure by about that much, and those from the blank were mostly more negative than the measured ones.", "threshold_shift_of_all_cells_V": {"mean": -1.091, "standard_error": 0.063, "cells": 128, "mean_from_the_stack_with_no_layer": -0.827}, "r2SCAN": {"vacuum_step_hafnia_less_silica_eV": -1.401, "slab_gap_eV": 3.407, "highest_filled_state_shares": {"O": 0.94, "Si": 0.03, "Hf": 0.0, "Ba": 0.02, "Y": 0.0}, "lowest_empty_state_shares": {"O": 0.41, "Si": 0.0, "Hf": 0.58, "Ba": 0.0, "Y": 0.01}, "threshold_shift_V": 0.049, "largest_force_left_eV_per_angstrom": 0.513, "dopants": {"Ba": {"effective_coordination_number": 5.29, "oxygen_bond_angstrom": 2.695, "share_of_its_oxygens_on_Si": 0.6, "share_of_its_oxygens_on_Hf": 0.55}, "Y": {"effective_coordination_number": 6.31, "oxygen_bond_angstrom": 2.315, "share_of_its_oxygens_on_Si": 0.27, "share_of_its_oxygens_on_Hf": 0.73}}, "Si_O_Si_bridges": 40, "oxygens_on_one_Si": 15, "O_O_bonds": 0}, "structure_from_the_learned_potentials": {"cell_angstrom": [10.5, 10.5, 29.0], "elements": "O O O O Si O O Si O Si O Si O O O O O Si Si O O Si Si Si O Si O O O Si O O O Si Si O O O Si O Si O O Si O Si O O Si O O O O O Si O O O O O O Si O Si Si O O O Si O O Si O O Hf O O O O O Hf O Hf Hf O O O Hf Hf O Hf Hf O O Hf Hf O O O O O O O O O Hf O O Hf Hf O O O O O O O Hf O O O Hf Hf Hf O Hf Hf O O O Hf O O O Hf O O O Hf O Hf O Hf O O Ba O Y O Ba O Ba Y O Y O O O Ba O O Y", "tags": "111010101100111010101010011111110101000001110000000000011001110011110001112212122212112122222111111122121221212212112121112111222212211221112122111111111111111111", "positions_angstrom": [[10.234, 6.785, 14.113], [7.472, 7.963, 9.625], [9.71, 2.718, 11.76], [5.884, 2.443, 5.352], [0.586, 3.073, 11.016], [0.564, 1.267, 5.267], [7.156, 2.156, 12.016], [8.22, 1.629, 8.152], [9.192, 6.182, 9.04], [3.778, 6.601, 8.936], [4.979, 0.571, 7.118], [3.121, 4.092, 7.535], [5.831, 8.916, 11.429], [0.643, 9.422, 9.665], [10.0, 8.525, 12.082], [8.508, 2.124, 5.112], [7.869, 7.608, 13.274], [9.2, 8.319, 5.729], [1.49, 8.481, 8.817], [8.0, 7.351, 5.123], [5.516, 0.858, 9.742], [5.835, 0.018, 8.37], [6.731, 7.493, 14.428], [1.862, 1.843, 8.629], [3.276, 1.653, 5.483], [5.892, 8.199, 10.046], [8.424, 1.817, 9.714], [3.334, 5.05, 8.846], [9.326, 6.035, 11.76], [9.4, 7.246, 12.821], [0.312, 4.507, 10.276], [10.264, 0.449, 13.204], [7.012, 6.582, 7.4], [9.349, 5.275, 10.367], [3.934, 6.487, 6.022], [2.482, 7.441, 9.506], [9.583, 1.3, 7.349], [5.411, 6.386, 5.328], [4.66, 1.943, 6.302], [0.157, 7.94, 5.08], [6.974, 6.236, 5.799], [0.167, 1.29, 15.904], [3.254, 1.955, 9.41], [8.203, 2.777, 11.062], [1.915, 0.639, 7.538], [9.534, 1.0, 5.745], [1.792, 3.168, 7.667], [2.84, 7.321, 5.163], [8.152, 7.243, 8.36], [7.395, 0.229, 7.964], [2.162, 9.77, 5.277], [4.149, 7.168, 7.464], [7.429, 4.682, 5.481], [3.195, 5.057, 6.247], [1.643, 8.293, 5.66], [3.243, 10.236, 10.833], [4.981, 6.814, 9.988], [9.048, 9.944, 5.478], [7.467, 2.858, 7.394], [8.083, 4.262, 10.397], [3.457, 3.043, 14.241], [4.069, 1.065, 10.503], [4.41, 3.12, 7.391], [1.981, 0.748, 5.892], [2.942, 2.193, 12.955], [0.783, 1.914, 9.845], [5.401, 9.018, 8.706], [1.85, 3.13, 12.051], [7.337, 3.072, 5.786], [9.196, 7.953, 7.332], [1.437, 8.235, 7.257], [9.929, 0.354, 14.742], [0.764, 2.813, 20.226], [8.324, 0.526, 14.952], [2.176, 0.433, 23.492], [0.424, 6.832, 23.916], [4.671, 5.014, 16.518], [2.18, 9.68, 21.908], [8.908, 9.544, 17.644], [5.677, 9.687, 21.904], [9.175, 0.434, 23.49], [5.676, 7.16, 22.105], [9.162, 9.758, 19.58], [5.676, 0.437, 23.489], [6.972, 3.168, 20.183], [1.441, 6.952, 17.812], [5.676, 1.91, 22.099], [0.884, 10.29, 17.1], [7.427, 8.274, 22.388], [7.427, 4.392, 23.861], [5.676, 5.687, 23.493], [0.428, 3.02, 22.39], [3.928, 4.391, 23.865], [2.302, 9.285, 15.988], [7.274, 10.302, 16.475], [2.831, 5.826, 16.922], [3.485, 5.71, 19.418], [9.011, 5.435, 18.477], [6.519, 9.009, 15.05], [0.087, 8.19, 20.167], [0.426, 4.39, 23.861], [9.177, 7.155, 22.095], [6.278, 5.983, 18.944], [7.429, 6.834, 23.915], [7.725, 8.078, 20.245], [7.427, 3.024, 22.387], [2.176, 7.153, 22.102], [2.525, 1.102, 17.513], [3.925, 8.272, 22.392], [9.405, 6.321, 20.034], [7.427, 9.642, 23.863], [0.425, 9.639, 23.859], [7.354, 0.121, 19.914], [2.176, 1.903, 22.1], [6.147, 8.82, 17.829], [4.043, 8.246, 20.28], [3.924, 6.832, 23.92], [5.322, 4.49, 19.741], [9.178, 1.906, 22.1], [10.383, 9.38, 15.382], [2.194, 9.373, 18.745], [2.024, 4.238, 19.703], [3.926, 3.023, 22.39], [5.868, 9.086, 19.806], [5.336, 0.75, 16.442], [2.136, 7.513, 19.542], [2.176, 5.683, 23.494], [5.676, 4.438, 21.906], [3.926, 1.583, 23.916], [3.928, 9.641, 23.865], [5.847, 6.57, 17.127], [7.425, 1.584, 23.914], [9.174, 9.683, 21.905], [0.809, 5.806, 20.162], [6.355, 1.68, 18.979], [9.177, 4.432, 21.904], [0.426, 1.581, 23.919], [0.192, 0.437, 19.047], [1.26, 7.894, 14.768], [2.221, 6.153, 15.114], [9.176, 5.686, 23.487], [3.686, 3.094, 20.304], [0.427, 8.269, 22.387], [2.179, 4.432, 21.909], [5.194, 3.163, 18.236], [3.579, 5.574, 12.981], [2.197, 8.294, 13.133], [3.895, 2.637, 16.467], [4.197, 1.965, 11.876], [9.616, 3.343, 17.28], [2.385, 0.758, 13.326], [7.957, 10.267, 12.043], [2.275, 0.873, 19.816], [7.191, 6.564, 15.688], [3.994, 9.693, 17.31], [2.139, 3.997, 17.647], [7.675, 1.566, 17.56], [4.774, 0.288, 19.296], [4.428, 9.652, 13.432], [4.06, 7.455, 17.19], [5.299, 7.052, 13.861], [1.231, 9.895, 11.893]]}, "structure_after_r2SCAN": {"cell_angstrom": [10.5, 10.5, 29.0], "elements": "O O O O Si O O Si O Si O Si O O O O O Si Si O O Si Si Si O Si O O O Si O O O Si Si O O O Si O Si O O Si O Si O O Si O O O O O Si O O O O O O Si O Si Si O O O Si O O Si O O Hf O O O O O Hf O Hf Hf O O O Hf Hf O Hf Hf O O Hf Hf O O O O O O O O O Hf O O Hf Hf O O O O O O O Hf O O O Hf Hf Hf O Hf Hf O O O Hf O O O Hf O O O Hf O Hf O Hf O O Ba O Y O Ba O Ba Y O Y O O O Ba O O Y", "tags": "111010101100111010101010011111110101000001110000000000011001110011110001112212122212112122222111111122121221212212112121112111222212211221112122111111111111111111", "positions_angstrom": [[9.971, 6.669, 13.976], [7.523, 7.856, 9.685], [9.571, 2.711, 11.711], [5.884, 2.443, 5.352], [0.498, 2.91, 10.992], [0.564, 1.267, 5.267], [6.902, 2.661, 11.986], [8.22, 1.629, 8.152], [9.269, 6.119, 8.837], [3.787, 6.599, 8.94], [4.979, 0.571, 7.118], [3.121, 4.092, 7.535], [5.887, 8.951, 11.388], [0.404, 9.178, 9.652], [9.44, 8.711, 12.275], [8.508, 2.124, 5.112], [7.606, 6.804, 12.857], [9.2, 8.319, 5.729], [1.437, 8.407, 8.823], [8.0, 7.351, 5.123], [5.433, 0.796, 9.752], [5.835, 0.018, 8.37], [6.744, 7.149, 14.2], [1.862, 1.843, 8.629], [3.276, 1.653, 5.483], [5.956, 8.18, 10.03], [8.249, 1.945, 9.722], [3.363, 5.04, 8.848], [9.823, 6.291, 11.409], [9.203, 7.168, 12.644], [0.345, 4.313, 10.16], [10.203, 0.581, 13.131], [7.012, 6.582, 7.4], [9.523, 5.305, 10.2], [3.934, 6.487, 6.022], [2.477, 7.411, 9.488], [9.583, 1.3, 7.349], [5.411, 6.386, 5.328], [4.66, 1.943, 6.302], [0.157, 7.94, 5.08], [6.974, 6.236, 5.799], [0.362, 0.884, 15.884], [3.221, 2.002, 9.46], [8.088, 2.988, 11.013], [1.915, 0.639, 7.538], [9.534, 1.0, 5.745], [1.792, 3.168, 7.667], [2.84, 7.321, 5.163], [8.152, 7.243, 8.36], [7.395, 0.229, 7.964], [2.162, 9.77, 5.277], [4.149, 7.168, 7.464], [7.429, 4.682, 5.481], [3.195, 5.057, 6.247], [1.643, 8.293, 5.66], [3.038, 10.116, 10.601], [5.001, 6.825, 9.985], [9.048, 9.944, 5.478], [7.467, 2.858, 7.394], [8.13, 4.491, 10.42], [3.37, 2.519, 14.26], [3.944, 0.921, 10.443], [4.41, 3.12, 7.391], [1.981, 0.748, 5.892], [2.756, 1.791, 12.941], [0.724, 1.777, 9.8], [5.505, 8.985, 8.673], [1.724, 2.793, 12.08], [7.337, 3.072, 5.786], [9.196, 7.953, 7.332], [1.437, 8.235, 7.257], [10.05, 0.141, 14.641], [0.97, 2.057, 19.925], [8.459, 0.236, 14.974], [2.35, -0.368, 23.203], [0.598, 6.031, 23.628], [4.76, 4.427, 16.003], [2.353, 8.879, 21.619], [9.034, 8.773, 17.381], [5.851, 8.886, 21.616], [9.349, -0.367, 23.201], [5.85, 6.359, 21.816], [9.293, 9.008, 19.305], [5.85, -0.364, 23.2], [7.146, 2.381, 19.916], [1.523, 6.129, 17.479], [5.85, 1.109, 21.81], [1.052, 9.687, 16.84], [7.601, 7.473, 22.099], [7.601, 3.59, 23.573], [5.85, 4.885, 23.204], [0.602, 2.218, 22.101], [4.101, 3.59, 23.576], [2.422, 8.592, 15.718], [7.442, 9.648, 16.302], [2.86, 5.159, 16.372], [3.728, 4.916, 19.401], [9.084, 4.734, 18.24], [6.759, 8.749, 14.56], [0.278, 7.454, 19.859], [0.6, 3.588, 23.573], [9.351, 6.354, 21.807], [6.355, 5.332, 18.617], [7.603, 6.033, 23.626], [7.898, 7.309, 19.957], [7.601, 2.223, 22.099], [2.35, 6.351, 21.813], [2.694, 0.408, 17.335], [4.099, 7.471, 22.103], [9.607, 5.627, 19.729], [7.601, 8.84, 23.574], [0.599, 8.838, 23.57], [7.451, -0.666, 19.638], [2.35, 1.101, 21.812], [6.196, 8.089, 17.502], [4.203, 7.481, 20.002], [4.098, 6.031, 23.631], [5.52, 3.811, 19.491], [9.351, 1.104, 21.812], [10.58, 9.115, 15.037], [2.31, 8.631, 18.445], [2.275, 3.493, 19.422], [4.1, 2.222, 22.101], [6.015, 8.3, 19.523], [5.505, 0.118, 16.435], [2.351, 6.737, 19.145], [2.35, 4.882, 23.205], [5.85, 3.637, 21.618], [4.1, 0.781, 23.627], [4.102, 8.84, 23.576], [5.889, 5.934, 16.833], [7.599, 0.783, 23.625], [9.348, 8.882, 21.616], [0.998, 5.026, 19.816], [6.364, 0.93, 18.747], [9.351, 3.631, 21.615], [0.6, 0.78, 23.631], [0.314, -0.289, 18.793], [1.252, 7.377, 14.404], [2.329, 5.658, 14.582], [9.35, 4.884, 23.199], [3.899, 2.248, 20.008], [0.601, 7.468, 22.098], [2.352, 3.63, 21.62], [5.41, 2.57, 17.938], [4.716, 4.46, 12.994], [1.877, 8.047, 12.746], [3.985, 1.997, 16.354], [4.082, 1.668, 11.915], [9.732, 2.373, 17.755], [2.274, 0.326, 13.256], [7.629, 10.652, 12.397], [2.464, 0.089, 19.606], [7.265, 6.295, 15.477], [4.1, 8.984, 17.068], [2.411, 3.355, 17.36], [7.816, 0.778, 17.502], [4.848, -0.508, 19.103], [4.186, 9.09, 13.189], [4.02, 6.668, 17.188], [5.188, 6.766, 13.987], [0.896, 9.746, 11.79]]}, "run_times": ["melt and quench of 2 cells with the learned potential PET-MAD, 64 runs (162 atoms): 2,029 to 4,530 s each on 4 vCPUs (AMD EPYC, Intel Xeon).", "r²SCAN relaxation, 128 runs (162 atoms): 105 to 1,453 s each on 16 vCPUs (AMD EPYC, Intel Xeon).", "HSE06 single point, 4 runs (162 atoms): 361 to 460 s each on 16 vCPUs (AMD EPYC)."]}